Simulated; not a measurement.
{"formula": "CaSmCuO3Cl", "space_group": "P4/nmm", "property": "relaxed structure and formation energy", "method": {"name": "r²SCAN+U (U = 3 eV on Cu)", "program": "our DFT code", "known_error": "On oxides, oxysalts and halides of mono- and divalent Cu in our tests, each left out of the fit of its elements' energies, it missed measured formation enthalpies by 0.02 eV per atom on average. Its competing phases and elements may have used one too. Put on one zero, their energies agreed within 0.13 meV per atom in nine of ten, but about one magnetic run in fifty ended in another state."}, "notes": ["A learned potential took the relaxation's first steps, and DFT finished it. No distortion of lower symmetry was looked for, except any that an order of spins or orbitals brings, so the crystal may be unstable against one.", "The hull is built from a list of measured and predicted phases of these elements, in the same method. Most of those were relaxed by a learned potential and then loosely by DFT, which in a few left the potential's cell as it was.", "The energies of the metals with a U, and of O₂, F₂ and Cl₂, each have a shift that is fitted to measured formation enthalpies.", "A label such as O1 counts that element's sites, in the structure's order.", "Our list of phases has no other structure of this formula, so none was compared.", "Sm is calculated as trivalent, with its 4f electrons held in the core, so their moment and levels are left out. Its PAW file is pslibrary's, regenerated with an added f projector that was set by agreement with VASP.", "Holding 4f in the core leaves false steps in formation energy from one lanthanide to the next. In our tests against measurement, and relative to La₂O₃, the sesquioxides in plain r²SCAN are bound too weakly by 0.4 eV for each Pr, 0.25 for Nd and 0.1 for Sm, and too strongly by up to 0.1 for Tb to Er and 0.2 for Tm. Gd's and Lu's, with 4f in the valence, are 0.15 and 0.2 too weak on that scale. The steps are smaller in alloys. The energy above the hull mostly cancels these steps. A frozen 4f shell overstates the lanthanides' contraction. In our r²SCAN tests against measured cells, insulators' volumes were typically 2% too large with Pr or Nd and 1 to 2% too small with Dy to Tm, against 0.5% too large with Y, La or Lu. Sm's empty 4f level may really lie below the conduction band, and narrow the gap.", "Its gap is called direct or indirect in the zone of the magnetic cell, which is twice as large as the crystal's primitive cell and folds its bands.", "In our tests on ten oxides and oxychlorides of divalent Cu, the gap in r²SCAN with a U missed measured ones by 0.4 eV on average, and was from 1.0 too narrow to 0.4 too wide.", "r²SCAN+U can choose the wrong magnetic order, or give one to a crystal that really has none."], "caution": "Some of these results are doubtful; see the notes after them.", "structure": {"origin_choice": 2, "cell": {"a": 3.894, "c": 13.479}, "sites": [["Ca", "2c", 0.25, 0.25, 0.3369], ["Sm", "2c", 0.25, 0.25, 0.0894], ["Cu", "2c", 0.25, 0.25, 0.7769], ["O", "2a", 0.75, 0.25, 0], ["O", "4f", 0.75, 0.25, 0.2244], ["Cl", "2c", 0.25, 0.25, 0.576]], "relaxed_in": "r²SCAN+U (U = 3 eV on Cu)", "before_relaxation": {"source": "a calculated one from the Materials Project", "space_group": "P4/nmm", "origin_choice": 2, "cell": {"a": 3.922, "c": 13.571}, "sites": [["Ca", "2c", 0.25, 0.25, 0.339], ["Sm", "2c", 0.25, 0.25, 0.089], ["Cu", "2c", 0.25, 0.25, 0.7772], ["O", "2a", 0.75, 0.25, 0], ["O", "4f", 0.75, 0.25, 0.2255], ["Cl", "2c", 0.25, 0.25, 0.574]]}}, "values": {"formation_energy_eV_per_atom": -2.672, "energy_above_hull_meV_per_atom": 0, "band_gap_eV": 1.21, "gap_is_direct": false, "least_direct_gap_eV": 1.95, "density_g_per_cm3": 5.48, "volume_Å3_per_atom": 14.6, "magnetic_order_without_4f_moments": "antiferromagnetic", "kind_of_order_is_decided_in_this_method": true, "net_moment_without_4f_moments_μB_per_formula_unit": 0.0, "dimensions_of_bonding": 3, "is_polar": false, "nearest_neighbours_Å": {"Cu–O": 1.95, "Sm–O": 2.29, "Ca–O": 2.47, "Cu–Cl": 2.71}, "neighbours": {"Ca": "4 O at 2.47 Å, 5 Cl (4 at 2.99 and 1 at 3.22 Å) and 4 Cu at 3.15 Å", "Sm": "8 O (4 at 2.29 and 4 at 2.66 Å) [SmO₈ cube]", "Cu": "4 O at 1.95 Å and 1 Cl at 2.71 Å [CuO₄Cl square pyramid]", "O1": "4 Sm at 2.29 Å", "O2": "2 Cu at 1.95 Å (179° apart), 2 Ca at 2.47 Å and 2 Sm at 2.66 Å", "Cl": "1 Cu at 2.71 Å and 5 Ca (4 at 2.99 and 1 at 3.22 Å)"}, "shortest_distances_of_other_pairs_Å": {"Sm–Cu": 3.29, "Ca–Sm": 3.34, "Sm–Sm": 3.66, "Ca–Ca": 3.89, "Cu–Cu": 3.89}, "lowest_mixture_of_other_formulas": [{"formula": "Ca4Sm2Cu3O8Cl4", "space_group": "I4/mmm", "share_of_atoms": 0.75, "formation_energy_eV_per_atom": -2.57, "structure_is_from": "the Materials Project"}, {"formula": "Sm2CuO4", "space_group": "I4/mmm", "share_of_atoms": 0.25, "formation_energy_eV_per_atom": -2.97, "structure_is_from": "the Materials Project"}], "energy_above_that_mixture_meV_per_atom": -3}, "notes_on_the_results": {"notes": ["The formation energy is relative to fcc Ca, rhombohedral Sm, Cu's fitted energy, O₂'s fitted energy and Cl₂'s fitted energy.", "The relaxed crystal is itself among the listed phases, one from the Materials Project, and the Materials Project or the COD lists a sample in its space group.", "Occupations of the d shells' natural orbitals, out of 1 for each spin, with U = 3 eV on Cu: Cu, majority 1.00 × 3, 0.98, 0.97 and minority 1.00 × 3, 0.97, 0.44.", "The electrons with a U may settle in several states, and this is the lowest that a search found in this cell."]}, "run_times": {"relaxation_and_ground_state": ["The learned potential PET-OMat, first guess at the structure, which DFT may not use (14 atoms): 14 s on 4 vCPUs (AMD EPYC).", "Our DFT code, r²SCAN+U single point, 7 runs: from 13 s (14 atoms, 50 k-points, spin-polarised) to 25 s (14 atoms, 144 k-points, spin-polarised, light settings) on 4 vCPUs (AMD EPYC), summing to 2.2 min.", "Our DFT code, r²SCAN+U single point, 6 runs (spin-polarised): from 16 s (14 atoms, 486 k-points) to 29 s (28 atoms, 100 k-points) on 16 vCPUs (AMD EPYC), summing to 2.2 min.", "Our DFT code, r²SCAN+U search for the lowest filling of the orbitals, 2 runs (spin-polarised, light settings): 17 s (28 atoms, 8 k-points) and 59 s (14 atoms, 16 k-points) on 4 vCPUs (AMD EPYC).", "Our DFT code, r²SCAN+U relaxation, 2 runs (14 atoms, spin-polarised): 21 s (486 k-points, 4 steps) and 26 s (196 k-points, 7 steps) on 16 vCPUs (AMD EPYC).", "Our DFT code, r²SCAN+U single point with band energies, 3 runs (28 atoms, 100 k-points, spin-polarised): from 30 s (bands at 12 k-points) to 45 s (bands at 40 k-points) on 16 vCPUs (AMD EPYC), summing to 1.9 min.", "Together these used 93 vCPU-minutes."]}}